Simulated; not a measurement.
{"formula": "Mg4Mn9O13", "space_group": "R3m", "property": "band gap", "method": {"name": "HSE06, without phonons or spin–orbit coupling", "program": "dft", "known_error": "In our tests on eight chalcogenides of divalent manganese, HSE06 missed the measured gap by 0.3 eV on average, and was about 1 eV too narrow in the one oxide."}, "notes": ["Whether the gap is direct is judged in the zone of the magnetic cell, which is twice as large as the crystal's primitive cell and folds its bands.", "Excitations within a partly filled d shell can absorb light far below this gap.", "The remaining notes are on the crystal's structure and ground state.", "r²SCAN+U can choose the wrong magnetic order, or give one to a crystal that really has none."], "caution": "The crystal's structure or ground state is in some doubt; see the notes after the results.", "structure": {"cell": {"a": 3.08, "c": 99.32}, "sites": [["Mg", "3a", 0, 0, 0], ["Mg", "3a", 0, 0, 0.0746], ["Mg", "3a", 0, 0, 0.1514], ["Mg", "3a", 0, 0, 0.6908], ["Mn", "3a", 0, 0, 0.2292], ["Mn", "3a", 0, 0, 0.3081], ["Mn", "3a", 0, 0, 0.3827], ["Mn", "3a", 0, 0, 0.4595], ["Mn", "3a", 0, 0, 0.5362], ["Mn", "3a", 0, 0, 0.6151], ["Mn", "3a", 0, 0, 0.7665], ["Mn", "3a", 0, 0, 0.8433], ["Mn", "3a", 0, 0, 0.9222], ["O", "3a", 0, 0, 0.036], ["O", "3a", 0, 0, 0.113], ["O", "3a", 0, 0, 0.1898], ["O", "3a", 0, 0, 0.2687], ["O", "3a", 0, 0, 0.3454], ["O", "3a", 0, 0, 0.4198], ["O", "3a", 0, 0, 0.4966], ["O", "3a", 0, 0, 0.5757], ["O", "3a", 0, 0, 0.6548], ["O", "3a", 0, 0, 0.7295], ["O", "3a", 0, 0, 0.8062], ["O", "3a", 0, 0, 0.8827], ["O", "3a", 0, 0, 0.9616]], "relaxed_in": "r²SCAN+U (U = 1.7 eV on Mn)", "starting_structure": "a calculated one from the Materials Project"}, "values": {"band_gap_eV": 3.23, "gap_type": "indirect", "least_direct_gap_eV": 3.28, "sizes_of_the_largest_moments_within_atomic_spheres_μB": {"Mn": 4.27}}, "ground_state": {"method": "r²SCAN+U", "program": "dft", "energy_above_hull_meV_per_atom": 14, "band_gap_eV": 2.4, "magnetic_order": "antiferromagnetic"}, "notes_on_the_results": {"notes": ["The remaining notes are on the crystal's structure and ground state.", "In its magnetic order, a distortion strains the crystal by up to 0.7% and shifts atoms by up to 0.06 Å, which is averaged out in the structure that is given."]}, "run_times": {"this_property": ["HSE06 single point with band energies (52 atoms, 18 k-points, bands at 6 k-points, spin-polarised): 3.3 min on 32 vCPUs (Intel Xeon)."]}}